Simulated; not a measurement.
{"formula": "Mg12InSn3", "space_group": "P4/mmm", "property": "relaxed structure and formation energy", "method": {"name": "r²SCAN", "program": "dft", "known_error": "On alloys and other crystals with few anions or none in our tests, it missed measured formation enthalpies by 0.05 eV per atom and volumes by 1.5% on average. Its competing phases and elements may have used any of our builds. Put on one zero, their energies agreed within 0.13 meV per atom in nine of ten, but about one magnetic run in fifty ended in another state."}, "notes": ["A learned potential took the relaxation's first steps, and DFT finished it. No distortion of lower symmetry was looked for, except any that an order of spins or orbitals brings, so the crystal may be unstable against one.", "The values with spin–orbit coupling rest on a further run, with no atom moved. All the others leave it out.", "The hull is built from a list of measured and predicted phases of these elements, in the same method. Most of those were relaxed by a learned potential and then loosely by DFT, which in a few left the potential's cell as it was.", "The states at the Fermi level are averaged over about 0.1 eV.", "A label such as Mg1 counts that element's sites, in the structure's order.", "The formation energy is relative to hcp Mg, tetragonal In and grey Sn.", "Our list of phases has no other structure of this formula, so none was compared.", "r²SCAN puts grey tin, the reference for Sn, about 0.1 eV per atom too far below white tin, the metal (against the real difference in Mehl et al., arXiv:2010.07168). So a metal's formation energy can be about 0.1 eV too high for each Sn atom, as our fit to measured intermetallics also finds, with a wide scatter. That changes its energy above the hull only where elemental Sn is a competing phase."], "values": {"formation_energy_eV_per_atom": -0.134, "energy_above_hull_meV_per_atom": 40, "cohesive_energy_eV_per_atom": 2.18, "band_gap_eV": 0.0, "states_at_fermi_level_per_eV_per_atom": 0.38, "unenhanced_sommerfeld_coefficient_mJ_per_K2_per_mol_of_atoms": 0.89, "density_g_per_cm3": 3.58, "volume_Å3_per_atom": 22.13, "magnetic_order": "none", "formation_energy_with_spin_orbit_eV_per_atom": -0.134, "band_gap_with_spin_orbit_eV": 0.0, "states_at_fermi_level_with_spin_orbit_per_eV_per_atom": 0.38, "dimensions_of_bonding": 3, "is_polar": false, "nearest_neighbours_Å": {"Mg–In": 3.15, "Mg–Mg": 3.15, "Mg–Sn": 3.15}, "neighbours": {"Mg1": "4 In at 3.15 Å and 8 Mg at 3.15 Å [cuboctahedron]", "Mg2, Mg3 and Mg5": "4 Sn at 3.15 to 3.16 Å and 8 Mg at 3.15 to 3.16 Å", "Mg4": "8 Mg (6 at 3.15 and 2 at 3.16 Å), 2 In at 3.15 Å and 2 Sn at 3.16 Å [cuboctahedron]", "In": "12 Mg at 3.15 Å [cuboctahedron]", "Sn1 and Sn2": "12 Mg at 3.15 to 3.16 Å [cuboctahedron]"}, "lowest_mixture_of_other_formulas": [{"formula": "Mg2Sn", "space_group": "Fm-3m", "share_of_atoms": 0.562, "formation_energy_eV_per_atom": -0.26, "structure_is_from": "the Materials Project"}, {"formula": "Mg3In", "space_group": "Pm-3m", "share_of_atoms": 0.25, "formation_energy_eV_per_atom": -0.111, "structure_is_from": "the Materials Project"}, {"formula": "Mg", "share_of_atoms": 0.188}], "energy_above_that_mixture_meV_per_atom": 40}, "structure": {"cell": {"a": 4.451, "c": 17.875}, "sites": [["Mg", "1a", 0, 0, 0], ["Mg", "1b", 0, 0, 0.5], ["Mg", "2g", 0, 0, 0.2504], ["Mg", "4i", 0, 0.5, 0.1246], ["Mg", "4i", 0, 0.5, 0.3752], ["In", "1c", 0.5, 0.5, 0], ["Sn", "1d", 0.5, 0.5, 0.5], ["Sn", "2h", 0.5, 0.5, 0.25]], "relaxed_in": "r²SCAN", "before_relaxation": {"source": "a calculated one from the Alexandria database", "space_group": "P4/mmm", "cell": {"a": 4.463, "c": 18.17}, "sites": [["Mg", "1a", 0, 0, 0], ["Mg", "1b", 0, 0, 0.5], ["Mg", "2g", 0, 0, 0.2507], ["Mg", "4i", 0, 0.5, 0.1257], ["Mg", "4i", 0, 0.5, 0.3757], ["In", "1c", 0.5, 0.5, 0], ["Sn", "1d", 0.5, 0.5, 0.5], ["Sn", "2h", 0.5, 0.5, 0.2501]]}}, "notes_on_the_results": {"notes": ["The relaxed crystal is itself among the listed phases, one from Alexandria.", "No moments survive from a start with parallel spins."]}, "run_times": {"relaxation_and_ground_state": ["The learned potential PET-MAD, first guess at the structure, which DFT may not use (16 atoms): 14 s on 4 vCPUs (AMD EPYC).", "r²SCAN single point, 3 runs (16 atoms): from 10 s (98 k-points, light settings) to 21 s (98 k-points, spin-polarised, light settings) on 4 vCPUs (AMD EPYC), summing to 48 s.", "r²SCAN single point (16 atoms, 676 k-points): 15 s on 16 vCPUs (AMD EPYC).", "r²SCAN relaxation, 2 runs (16 atoms): 15 s (144 k-points, 5 steps) and 20 s (676 k-points, 4 steps) on 16 vCPUs (AMD EPYC).", "r²SCAN single point with band energies (16 atoms, 243 k-points, bands at 77 k-points): 12 s on 16 vCPUs (AMD EPYC).", "r²SCAN single point with density of states (16 atoms, 50 k-points, 400-point k-mesh for the density of states): 8 s on 16 vCPUs (AMD EPYC).", "r²SCAN+SOC single point with density of states (16 atoms, 50 k-points, 400-point k-mesh for the density of states): 27 s on 16 vCPUs (AMD EPYC).", "Together these used 30 vCPU-minutes."]}}